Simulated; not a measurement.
{"formula": "TaB", "space_group": "Cmcm", "property": "dilute substitutional solute", "of": {"solute": "O", "on_the_site_of": "B"}, "method": {"name": "r²SCAN supercell, relaxed in a fixed cell and corrected for its strain", "program": "dft", "known_error": "In pure non-magnetic metals, plain r²SCAN missed 22 measured heats of solution by 0.13 eV on average and up to 0.5, 32 changes of volume by 0.6 Å³ and up to 3.8, with transition metals' the worst, and 18 bindings with a vacancy by 0.07 eV and up to 0.2, and all three heats at saturation were 0.3 to 0.7 eV too high; no compound was checked."}, "notes": ["One atom of O took the place of one of B in a supercell of 68 atoms that repeats every 9.3 Å, and the atoms were relaxed in the fixed cell.", "The values leave out spin–orbit coupling."], "structure": {"cell": {"a": 3.279, "b": 8.683, "c": 3.155}, "sites": [["Ta", "4c", 0, 0.1455, 0.25], ["B", "4c", 0, 0.44, 0.25]], "relaxed_in": "r²SCAN", "starting_structure": "a measured one from the Crystallography Open Database"}, "values": {"replaces": "B", "heat_of_solution_from_its_element_eV": -1.11, "chemical_potential_of_the_replaced_atom_for_that_heat_from_its_element_eV": -1.6, "heat_of_solution_at_saturation_eV": 3.15, "change_of_volume_Å3_per_solute_atom": 2.8}, "ground_state": {"method": "r²SCAN", "program": "dft", "energy_above_hull_meV_per_atom": 0, "magnetic_order": "none"}, "notes_on_the_results": {"notes": ["Its heat of solution on B is −1.11 eV, counted from O₂ molecules, so dissolving it gives off heat. That is for the growth of the host that favours the solute most, with a chemical potential, counted from the element at 0 K, of −1.60 eV for B, in equilibrium with solid Ta₃B₂ from the Materials Project. At saturation the heat on B is 3.15 eV, with chemical potentials, counted from the elements at 0 K, of −4.26 eV for O and −1.60 eV for B, in equilibrium with solid Ta₃B₂ from the Materials Project and solid Ta₂O₅ (structure by analogy). That heat depends on how stable solid Ta₂O₅ really is, for which only a predicted structure was used. The higher the heat at saturation, the less dissolves there. The other elements' sites weren't calculated, and may be cheaper.", "Relaxing moves the nearest atoms: 2 B by 0.12 Å outwards. The O ends 0.83 Å off the site, and as nearest neighbours has 5 Ta at 1.94 to 2.23 Å. By the cell's stress and the host's bulk modulus, each atom of O would swell the crystal by 2.8 Å³, or 25% of a mean atom's volume. This state has no moments, and no run started with one on the solute.", "No site between the atoms was calculated. The cell was relaxed again after the O had been pushed 0.3 Å off its place, so that no symmetry could hold it. That gained no more than 0.02 eV. A lower form may still have been missed. Zero-point motion and the entropy of vibrations are left out."]}, "run_times": {"this_property": ["Choice of a supercell: 2 s on 16 vCPUs (Intel Xeon).", "r²SCAN single point (4 atoms, 3,570 k-points): 32 s on 4 vCPUs (AMD EPYC).", "r²SCAN single point, 4 runs: from 15 s (4 atoms, 3,570 k-points) to 5.1 min (68 atoms, 210 k-points) on 16 vCPUs (AMD EPYC), summing to 7.2 min.", "r²SCAN relaxation in a fixed cell, 3 runs (68 atoms, 3×3×3 k-mesh): from 68 s (8 steps) to 79 s (6 steps) on 16 vCPUs (AMD EPYC), summing to 3.6 min.", "Together these used 2.9 vCPU-hours.", "Its runs, timed or not, include those on the perfect crystal, but not any shared ones behind its elements' energies and its competing phases."]}}